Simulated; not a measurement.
{"material": "amorphous Ti₇₇Hf₂₃ oxide", "nominal_atomic_percent": {"Hf": 7.67, "O": 66.67, "Ti": 25.67}, "how_its_cells_were_made": "The learned potential PET-MAD-S 1.6 cooled 6 melts of about 102 atoms (starting temperature 2900 to 3300 K) at 65 to 73 K/ps, with its pressure corrected to DFT's, to 45% of their starting temperature, and then to 300 K in a few ps. VASP, in r²SCAN+rVV10 without spin, then relaxed each glass's atoms and volume at 0 K. Springs kept the hot anions from pairing. So fast a quench leaves more disorder than a real glass has, and the composition may really crystallise or unmix.", "cells": 6, "density": {"method": "The volume that VASP's r²SCAN+rVV10 gave after the learned potential's quench.", "known_error": "It was 4% from the measured density (root mean square) in 45 oxide glasses and dense films.", "g_per_cm3": 5.36}, "thermal_conductivity": {"method": "Calculated by the harmonic theory of Allen and Feldman, in r²SCAN+rVV10 without spin, by our plane-wave PAW DFT code. That relaxed each cell's atoms again at its volume, to 0.003 eV/Å, and found its force constants by perturbation theory, at 500 eV and Γ. They were interpolated to 4×4×4 wavevectors, with the long-ranged forces of the Born charges. A mode's diffusivity sums its couplings to the others by the heat flux, and we gave that sum's delta function a Gaussian's standard deviation of 1.2 to 1.3 meV, which is four spacings of the lower half of the modes. The modes have Bose–Einstein statistics, and the structure is frozen at every temperature. Anharmonicity, the long free paths of sound waves, any electrons' heat and a film's interfaces are left out.", "known_error": "It usually reads low, and it failed its check on films. For about 55 bulk oxide glasses at room temperature, it gave a median 0.8 of the measured value, and 0.65 to 1.1 for eight in ten. About a quarter of those were measured as diffusivities, which we multiplied by our own heat capacities. For 19 oxide and nitride films the median was 0.8 too, but that range was 0.5 to 1.6, and it predicted the changes between one laboratory's films no better than assuming none. In–Zn and In–Ga–Zn oxides read 0.45 to 0.75, and no oxide of Hf or Zr could be checked. Other temperatures are nearly unchecked, and the cold values can be much lower still, as Si₃N₄'s was at 100 K.", "numerical_tests": "In tests on three to fourteen oxide cells each, other k-points, a higher cutoff or HSE06 moved the value at 300 K by under 2%. Twice the atoms moved Al₂O₃'s by 2%, and SiO₂'s by −1 ± 8%. VASP's force constants, with our own sum, agreed within 3% in two cells.", "cautions": ["Some of these results are doubtful; see the notes after them."], "at_300_k_w_per_m_k": 1.06, "its_standard_error_over_the_cells": 0.01, "by_cell_at_300_k_w_per_m_k": {"1": 1.1, "2": 1.05, "3": 1.03, "4": 1.02, "5": 1.07, "6": 1.07}, "thermal_diffusivity_at_300_k_mm2_per_s": 0.397, "by_temperature_w_per_m_k": {"100 K": 0.451, "150 K": 0.675, "200 K": 0.844, "250 K": 0.968, "300 K": 1.06, "400 K": 1.17, "500 K": 1.24, "600 K": 1.28}, "notes_on_the_results": {"cautions": ["In cell 6, some interpolated modes away from Γ are imaginary, and are left out.", "In cell 6, halving or doubling the Gaussian changes the value at 100 K by 11%."]}}, "minimum_thermal_conductivity": {"method": "Cahill and Pohl's formula, for comparison, with the speeds of sound from Voigt's averages of VASP's r²SCAN+rVV10 elastic constants. For those a learned potential proposed how the ions follow a strain.", "known_error": "For about 75 oxides and nitrides, the value at 300 K was a median 1.0 times the measured one, and 0.7 to 1.6 for eight in ten. Such cells' Young's moduli average about a fifth under the measured ones, so the speeds are probably a tenth low.", "longitudinal_and_transverse_speeds_km_per_s": [5.71, 3.07], "at_300_k_w_per_m_k": 1.1, "at_high_temperature_w_per_m_k": 1.3}, "thermodynamics": {"method": "Our harmonic sums over the same r²SCAN+rVV10 modes of our DFT code, at constant volume.", "known_error": "They weren't checked against measurements. They leave out anharmonicity, expansion, the glass transition and the configurational entropy.", "heat_capacity_j_per_g_k": {"100 K": 0.181, "150 K": 0.291, "200 K": 0.38, "250 K": 0.448, "300 K": 0.497, "400 K": 0.561, "500 K": 0.598, "600 K": 0.621}, "vibrational_entropy_at_300_k_j_per_k_and_mole_of_atoms": 17.6, "zero_point_energy_mev_per_atom": 73.5}, "vibrations": {"method": "Our sums over the same harmonic r²SCAN+rVV10 modes and Allen–Feldman diffusivities of our DFT code, with the cells pooled. A participation ratio is 1 where all atoms share a mode's energy equally.", "known_error": "They weren't checked against measurements. In four cells of various glasses, VASP's wavenumbers agreed within about 5 cm⁻¹ (root mean square). So small a cell describes the lowest band poorly, and overstates a localised mode's participation ratio.", "columns": ["per cent of the modes", "their mean diffusivity in mm²/s", "per cent of the conductivity at 300 K", "their mean participation ratio at Γ", "per cent of the infrared intensity at Γ, by the Born charges of every cell"], "by_wavenumber_per_cm": {"0 to 50": [1.1, 1.169, 4.3, 0.09, 0.3], "50 to 100": [5.0, 0.542, 9.2, 0.18, 0.6], "100 to 150": [7.1, 0.445, 10.6, 0.29, 1.7], "150 to 200": [8.0, 0.43, 11.2, 0.41, 3.4], "200 to 250": [8.7, 0.414, 11.3, 0.44, 6.5], "250 to 300": [8.5, 0.405, 10.2, 0.45, 9.2], "300 to 350": [8.3, 0.382, 8.9, 0.47, 10.0], "350 to 400": [7.7, 0.364, 7.4, 0.45, 11.4], "400 to 450": [7.6, 0.347, 6.5, 0.43, 10.8], "450 to 500": [7.3, 0.323, 5.4, 0.42, 10.1], "500 to 550": [6.7, 0.3, 4.2, 0.38, 9.9], "550 to 600": [5.7, 0.292, 3.1, 0.36, 7.8], "600 to 650": [4.6, 0.282, 2.2, 0.32, 6.5], "650 to 700": [3.0, 0.294, 1.4, 0.3, 3.8], "700 to 750": [2.7, 0.343, 1.3, 0.32, 2.3], "750 to 800": [2.8, 0.361, 1.2, 0.28, 2.1], "800 to 850": [2.6, 0.301, 0.9, 0.21, 1.5], "850 to 900": [1.5, 0.274, 0.4, 0.15, 1.6], "900 to 950": [0.8, 0.217, 0.2, 0.08, 0.7]}}, "dielectric_response": {"method": "Perturbation theory in r²SCAN+rVV10 by our DFT code, on a shifted 2×2×2 mesh, with the ions' part from the harmonic modes at Γ. One soft mode can dominate that part in a cell, so these are medians over every cell.", "known_error": "These weren't themselves checked against measurements. In 356 oxide cells both constants were a median 2% above those of a method in VASP, whose static constant erred by about 25% against measured oxides. That one was 1.6 to 1.8 times too high for five of nine films with much La or Zr, and only 0.4 to 0.6 of the four highest measured constants, those of Nb₂O₅, SrTa₂O₆, LaLuO₃ and a bismuth borate.", "electronic_dielectric_constant": 5.38, "static_dielectric_constant": 31.2, "mean_born_charges_e": {"Hf": 5.44, "O": -2.63, "Ti": 5.19}}, "run_times": ["r²SCAN+rVV10 relaxation, perturbation theory with a field and Allen–Feldman sums in our DFT code, 6 runs (99 to 102 atoms): 525 to 1,103 s each on 16 vCPUs (AMD EPYC, Intel Xeon)."]}